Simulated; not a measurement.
{"formula": "Tl2ZnFeF6", "space_group": "Immm", "property": "electric field gradients and quadrupole couplings", "method": {"name": "r²SCAN+U (U = 2.5 eV on Fe)", "program": "dft", "known_error": "In our tests on 74 crystals, none a known magnet or with a U, 83 quadrupole couplings lay typically 10% from the measured ones, but small ones can be far off, and in four salts with nearly degenerate d orbitals Fe's Mössbauer splittings were mostly 1.6 to 3 times too large."}, "notes": ["The gradients are for atoms at rest. Vzz is the tensor's principal value of largest size. A coupling is the size of eQVzz/h, for the isotope's tabulated quadrupole moment Q (Stone, IAEA, INDC(NDS)-0833, 2021). A site's number counts its element's sites in the structure's order.", "Spin–orbit coupling is left out, which can move the gradients at and beside Tl. In our tests it moved some heavy elements' by next to nothing, and Bi's in Bi₂Se₃ by over half.", "We haven't compared a gradient at Tl with measurement, so the known error doesn't cover it.", "The gradients are those of the magnetic state, whose order, uneven filling of the orbitals or slight distortion can give a site a gradient or an asymmetry that the structure's symmetry forbids. Where it makes a site's atoms differ, the largest is given. An NQR line leaves out the hyperfine field of that order, which would split it.", "The remaining notes are on the crystal's structure and ground state.", "In our tests on five chlorides and bromides, the gap in r²SCAN with a U was up to 1.5 eV too narrow. We have tested no fluoride, whose gap may be several eV too narrow.", "With spin–orbit coupling a gap in r²SCAN+U is usually too narrow, so it needn't be nearer the real one than the gap without.", "r²SCAN+U can choose the wrong magnetic order, or give one to a crystal that really has none."], "caution": "The crystal's structure or ground state is in some doubt; see the notes after the results.", "values": {"sites": {"Tl": {"Vzz_1e21_V_per_m2": -1.05, "asymmetry": 0.1}, "Zn": {"Vzz_1e21_V_per_m2": -1.04, "asymmetry": 0.22, "Vzz_axis": "along c (towards a neighbouring F)", "isotope": "67Zn", "quadrupole_coupling_size_MHz": 3.08, "highest_NQR_line_MHz": 0.915}, "Fe": {"Vzz_1e21_V_per_m2": 20.3, "asymmetry": 0.12}, "F1": {"Vzz_1e21_V_per_m2": 8.31, "asymmetry": 0.1}, "F2": {"Vzz_1e21_V_per_m2": 8.37, "asymmetry": 0.06}}}, "structure": {"cell": {"a": 5.802, "b": 5.902, "c": 8.362}, "sites": [["Tl", "4i", 0, 0, 0.2519], ["Zn", "2b", 0, 0.5, 0.5], ["Fe", "2d", 0.5, 0, 0.5], ["F", "4j", 0.5, 0, 0.2436], ["F", "8n", 0.2476, 0.2457, 0]], "relaxed_in": "r²SCAN+U (U = 2.5 eV on Fe)", "starting_structure": "a calculated one from the Alexandria database"}, "ground_state": {"method": "r²SCAN+U", "program": "dft", "energy_above_hull_meV_per_atom": 0, "magnetic_order": "antiferromagnetic"}, "notes_on_the_results": {"notes": ["The remaining notes are on the crystal's structure and ground state.", "The electrons with a U may settle in several states, and this is the lowest that a search found in this cell."]}, "run_times": {"this_property": ["r²SCAN+U single point with electric field gradients (20 atoms, 192 k-points, spin-polarised): 32 s on 16 vCPUs (AMD EPYC)."]}}